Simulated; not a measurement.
{"fragment": "Si2H6", "formula": "Si2H6", "covered_by": "Cl*, 6 in the cell, or 5.6 a nm²", "face": "Rh(211)", "about": "Part of a network of reactions for the thermal atomic layer deposition of Rh on itself. The slab was cut from the crystal at rev-vdW-DF2's lattice (a = 3.811 Å), and is 8.4 Å thick, with its lowest 50% of atoms held. It has (111) terraces three atoms wide, between (100) steps. In rev-vdW-DF2's tests of this slab with Cl, CO and an adatom, a finer k-mesh than the energies' moved an energy of adsorption by up to 0.02 eV (1.3%), a wider cell (where the site was the same) by 0.006 eV (0.4%), and more held layers by 0.03 eV (1.7%), where the percentages are of those energies' mean size. The clean slab has no moment in rev-vdW-DF2, but r²SCAN+rVV10 has a magnetic state that is 2 meV an atom lower, which isn't used.", "method": "Plane-wave PAW DFT in our DFT code. rev-vdW-DF2 made the structures and vibrations, from starts that learned potentials proposed, and r²SCAN+rVV10, optB88-vdW and RPBE are single points on those structures. optB88-vdW is close kin to rev-vdW-DF2, so their agreement shows little. RPBE has no dispersion, so it binds large fragments too weakly, to the slab and to each other. A star marks what is adsorbed. Energies are electronic, with no zero-point energy unless they say so. PET-MAD ran with D3 dispersion. The slab is Rh72, with its lowest 36 atoms held, in a cell of 1.07 nm² by 27.5 Å, with a dipole correction. Its k-mesh is 2×2 shifted for structures and 3×3 for energies, which are extrapolated from a Gaussian smearing of 0.2 eV. Each energy had a search for lower electronic states. rev-vdW-DF2's also tested for a magnet, and the other methods have spin only where it found one. In a bond or a structure the slab's atoms are marked (s) and the layer's (l), and z is from the slab's highest atom under the layer alone. Atoms count as bonded within 1.22 times the sum of their covalent radii plus 0.1 Å, and hollows of different stacking aren't told apart. Wavenumbers are with the slab held still, so by the reduced mass the stretch of a bond to one of its atoms is too low, by up to about half where that atom is much the lighter. The layer is held still too, so the stretch of a heavy atom's bond to one of its light atoms can be several times too low. The layer's copies are spectators, and whatever the equation names is added to them. Every structure has that same count, which stay whole on the slab but are arranged anew, and its energy is taken against the layer alone, as its own search arranged it, which needn't be the lowest way. What is added can squeeze the spectators into the rest of a small cell, which can cost more than on a wide face at this coverage. Only a metal atom that is added, bare or in a complex, may bond to spectators, and not if one of its ligands is their like. Any other bond to one counts as another species, and so as another step. Whether such a layer would form, or last at a process's temperature, isn't tested here.", "the_layer_alone_in_rev-vdW-DF2": {"copies_by_their_bonds": {"Cl to 3 Rh": 3, "Cl to 2 Rh": 3}}, "known_errors": ["Against 9 binding energies of H, O and small molecules on Ru, Rh and Ir, derived from measurements, the mean absolute error was 0.33 eV (29% of the mean size) in rev-vdW-DF2, 0.49 (43%) in r²SCAN+rVV10, 0.33 (29%) in optB88-vdW and 0.29 (25%) in RPBE. In rev-vdW-DF2, all of them were too strong. RPBE's error is mostly that of NH₃ and two alkanes, which it binds too weakly or not at all. In rev-vdW-DF2, 7 differences between them of over 0.2 eV (0.61 on average) were 25% off, and 100% had the right sign. So rev-vdW-DF2 missed our pass mark (0.2 eV and 25%, with differences under 50% off and 85% right in sign). Trends between faces are barely tested. No measured case had a halogen, a precursor or a large ligand, or was on Mo or a compound.", "That check is of clean faces. Among spectators only two values were checked, water's binding among O on Ru and CO's barrier to burning among O on Rh (with 0.44 of a layer, against the measured 0.5), and the mean absolute error was 0.18 eV (20% of the mean size) in rev-vdW-DF2, 0.33 (37%) in r²SCAN+rVV10, 0.18 (21%) in optB88-vdW and 0.27 (30%) in RPBE. These are too few for a pass.", "A lower arrangement may exist. A fragment that is no step's reactant has seldom had such a start.", "Of 161 random states and tops on covered faces, a search twice as long from another seed found one lower by over 0.1 eV for 29 (18%), by 1.12 eV at most, and only a higher one for 25. It found one for 1 of the 2 that had none.", "In 14 random cases with no spin in the narrower cells, VASP's r²SCAN+rVV10 gave the saddles' heights over their two ends within 0.008 eV of this program's on average (1.0% of their mean size), and 0.04 eV at worst."], "search": "The learned potential PET-MAD relaxed 56 starts, and then 32 changes to the lowest. The starts brought the free molecule down onto the layer or into a hole in it, so a lower form may lie behind a barrier. Some were set aside, as it broke up (41 starts); it bonded to a spectator (2 starts). Another learned potential relaxed the lowest again. DFT relaxed 3 of the proposed structures.", "reaction": "Si2H6(g) → Si2H6*", "its_energy_eV": {"covered": {"rev-vdW-DF2": -0.32, "r²SCAN+rVV10": -0.36, "optB88-vdW": -0.43, "RPBE": 0.22, "range": "0.65 eV, 195% of their mean size (0.11 eV without RPBE)", "signs": "differ, but only by RPBE's"}}, "in_rev-vdW-DF2": {"bonded": "it lies clear of the slab", "bonds_to_the_slab_Å": "none, and the nearest contact is 3.40 Å", "own_bonds_Å": {"Si1–H2": 1.49, "Si1–H3": 1.49, "Si1–H4": 1.5, "Si1–Si5": 2.35, "Si5–H6": 1.49, "Si5–H7": 1.49, "Si5–H8": 1.49}, "bader_charge_e": 0.01, "bader_charges_e": {"Si1": 1.93, "H2": -0.64, "H3": -0.64, "H4": -0.64, "Si5": 1.95, "H6": -0.64, "H7": -0.64, "H8": -0.65}, "work_function_eV": {"the_layer_alone": 5.68, "with_it": 5.64}, "wavenumbers_cm-1": "33 46 52 60 64 134 188 364 375 418 608 614 808 884 908 911 923 927 2138 2147 2149 2151 2160 2161", "to_the_nearest_spectators_Å": ["Si1–Cl(l) 3.80", "Si5–Cl(l) 3.92", "Si1–Cl(l) 3.93"], "structure_Å": "Si1 0.00 0.00 3.92; H2 1.00 0.75 4.73; H3 -1.36 0.53 4.22; H4 0.30 0.25 2.47; Si5 0.11 -2.29 4.40; H6 1.51 -2.79 4.21; H7 -0.79 -3.06 3.50; H8 -0.30 -2.54 5.81; Cl(l) -1.81 1.94 1.20; Cl(l) 1.18 -4.94 1.71; Cl(l) 2.43 -1.50 1.21"}, "notes": ["On the clean face it relaxed to 2 SiH* + 4 H*."], "doubts": ["Some of these results are doubtful; see the notes after them."], "notes_on_the_results": {"doubts": ["In rev-vdW-DF2 1 of 3 starts of Si2H6* didn't stay as they were. The lowest of those became SiH2SiH* + 3 H*, 1.77 eV below the given state, which may be short-lived.", "On PET-MAD 43 of 56 starts of Si2H6* broke up, so it may split where it reaches the slab, as most of those starts put it in a ready hole in the layer. Its state is only the lowest that stayed whole."]}, "run_times": ["a search for a fragment's layers with the learned potential PET-MAD (90 atoms): 3,252 s on 16 vCPUs (AMD EPYC).", "anneals by molecular dynamics, and relaxations with a learned potential, and not DFT (78 atoms): 102 s on one shared H100.", "relaxations with a learned potential, and not DFT, 2 runs (78 to 86 atoms): 1 to 2 s each on one shared H100.", "rev-vdW-DF2 relaxation of a slab in our DFT code, 7 runs (78 to 86 atoms): 85 to 1,216 s each on 16 vCPUs (AMD EPYC, Intel Xeon).", "rev-vdW-DF2 single point on a slab in our DFT code, with a search for lower electronic states, 4 runs (78 to 86 atoms): 28 to 775 s each on 16 vCPUs (AMD EPYC, Intel Xeon).", "a search for a fragment's poses with the learned potential PET-MAD (80 atoms): 268 s on 16 vCPUs (AMD EPYC).", "a search for a fragment's poses among spectators with the learned potential PET-MAD (86 atoms): 665 s on 16 vCPUs (AMD EPYC).", "r²SCAN+rVV10 single point on a slab in our DFT code, with a search for lower electronic states, 2 runs (78 to 86 atoms): 168 to 210 s each on 16 vCPUs (AMD EPYC).", "optB88-vdW single point on a slab in our DFT code, with a search for lower electronic states, 2 runs (78 to 86 atoms): 99 to 265 s each on 16 vCPUs (Intel Xeon).", "RPBE single point on a slab in our DFT code, with a search for lower electronic states, 2 runs (78 to 86 atoms): 50 to 72 s each on 16 vCPUs (Intel Xeon).", "rev-vdW-DF2 force constants of an adsorbate by finite differences in our DFT code, 2 runs (86 atoms): 621 to 1,257 s each on 16 vCPUs (Intel Xeon)."]}